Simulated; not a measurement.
{"formula": "Sr2ScGaS5", "space_group": "Cmc2_1", "property": "point defect", "of": {"defect": "Li on Sr's site", "site": ["Sr", "4a", 0, 0.1177, 0]}, "method": {"name": "r²SCAN supercell at one k-point, searched from several starting structures in PBEsol, corrected for its size, and set against HSE06's band edges", "program": "VASP 6.6.1, with our DFT code for the band edges and the permittivity, and pydefect 0.10.1 for the correction", "known_error": "Twenty-four acceptors' levels were 0.26 eV from measured ones on average, and mostly too deep; formation energies were 0.5 eV off for Schottky and Frenkel pairs, nearly all in halides, and a like calculation of neutral oxygen vacancies was 0.8 eV off."}, "notes": ["Charges from +1 to −1 were calculated, in a supercell of 54 atoms whose images lie 10.5 Å apart. There, at one mean-value k-point, away from Γ, VASP relaxed eleven defect structures with PBEsol, and then, with r²SCAN, the best at each charge that the defect held. A relaxation stops, often at its first step in the second functional, once it is predicted to gain under 4 meV more in the first or 8 meV in the second, and that gain is counted. One that runs out of steps may have up to 50 meV left. The size correction (after Kumagai and Oba) uses a static permittivity of 12.9 to 14.4 by axis. Of two sites it is on the one that is lowest at a charge of −1, by 0.09 eV in PBEsol. Its other charges were started only there, and on another site its levels may differ.", "This Li has no valence electron left to give once the defect's charge is −1, so at +1 the further holes are on the host's atoms. Only the nearest neighbours are listed, so longer bonds may be left out. HSE06 often makes so wide a gap too narrow, by a few tenths of an eV or, in the widest, by over 2 eV, so levels may lie further from one edge or both than is given, and one just inside the true gap may be missed. The edges' error also passes into the formation energies of charged states, and of those with a shallow or localised carrier.", "The remaining notes are on the crystal's structure and ground state.", "The gap in r²SCAN is typically 20 to 30% too narrow, by our tests."], "caution": "Some of these results are doubtful; see the notes after them.", "values": {"host_band_gap_eV": 2.93, "stable_charges": [1, -1], "further_charges_may_be_stable": true, "transition_levels": [{"charges": "+1/-1", "above_valence_band_eV": 0.68, "below_conduction_band_eV": 2.25}], "formation_energy_with_fermi_level_at_valence_band_top_eV": {"+1": 0.72, "-1": 2.08}, "formation_energy_with_fermi_level_in_mid_gap_eV": 0.62, "growth_for_these_energies": {"favours_the_defect": "most", "chemical_potentials_from_elements_at_0_K_eV": {"Li": -2.46, "Sr": -4.93}, "in_equilibrium_with": ["the phases into which the crystal would decompose, in its place", "elemental S", "solid SrS from the Materials Project", "solid SrSc₂S₄ from the Materials Project", "solid LiScS₂ from the Materials Project"]}}, "structure": {"cell": {"a": 3.861, "b": 17.436, "c": 12.265}, "sites": [["Sr", "4a", 0, 0.1177, 0], ["Sr", "4a", 0, 0.1299, 0.3634], ["Sc", "4a", 0, 0.2101, 0.6566], ["Ga", "4a", 0, 0.4404, 0.2476], ["S", "4a", 0, 0.0502, 0.6421], ["S", "4a", 0, 0.2919, 0.0191], ["S", "4a", 0, 0.3131, 0.3046], ["S", "4a", 0, 0.3509, 0.678], ["S", "4a", 0, 0.4989, 0.9062]], "relaxed_in": "r²SCAN", "starting_structure": "a calculated one from the Alexandria database"}, "ground_state": {"method": "r²SCAN", "program": "our DFT code", "energy_above_hull_meV_per_atom": 13, "magnetic_order": "none"}, "notes_on_the_results": {"notes": ["Aligned by the mean electrostatic potential, HSE06's valence-band top lies 0.39 eV below r²SCAN's, and its conduction-band bottom 0.26 eV above r²SCAN's, whose gap is 2.29 eV with the supercell's settings. Unless it is said below, a deep level stays put while those edges move, so its depth changes by that edge's shift.", "The level (+1/−1) takes more than one electron at once, but there the charge 0 lies 0.04 eV higher with its hole self-trapped (and its self-interaction taken out), so near that a negative U isn't shown.", "At a charge of −1, it has 3 S at 2.41 to 2.48 Å, where Sr had 8 S at 2.97 to 3.41 Å (of which 5 S are now 3.70 to 3.81 Å away), and lies 0.9 Å off the site. At a charge of +1, it has 5 S at 2.47 to 2.78 Å, where Sr had 8 S at 2.97 to 3.41 Å (of which 3 S are now 4.02 to 4.47 Å away), and lies 1.2 Å off the site, and 2 S atoms have moved 0.9 Å towards the defect's site, and two S have formed a bond of 2.12 Å.", "These energies put the crystal 13 meV per atom above its competing phases of other formulas, which is within the functional's error, so it is taken as level with them, which narrows the chemical potentials' range or fixes them.", "The following capture's numbers are only for information, and aren't settled, since one of its two states is never stable. At a charge of 0 the defect can capture an electron from the conduction-band bottom, which frees 2.29 eV. The atoms then move, by 4.6 amu^½ Å in mass-weighted distance, and give 0.54 eV to phonons, so the emission peaks at 1.75 eV. Of that relaxation, 0.19 eV is the correction for the cell's size, mostly for the ions' polarisation beyond it. The motion and its forces are only those within the cell. By the forces that set off that motion, the phonons' mean energy is 31 meV, and so the Huang–Rhys factor is 18. That makes the band 0.30 eV wide at half its height in the cold, and 0.42 eV at 300 K. The two states' parabolas cross 1.4 eV up, which is the classical barrier to capture without light. Any error in HSE06's gap passes into these energies. This capture is at the level (0/−1), 0.64 eV above the valence-band top and 2.29 eV below the conduction-band bottom. That isn't among the levels above, since the state at a charge of 0 misses being stable by 0.04 eV where it comes nearest. In that state the hole traps itself. 64% of its orbital is on one S, with 6% on another S nearby. The first S's bond to Li, of 2.48 Å, lengthens by 1.49 Å, its 2 bonds to Sc, of 2.56 Å, lengthen by 0.09 Å, and its 2 bonds to Sr, of 3.06 Å, lengthen by 0.03 Å. The S moves 0.41 Å relative to those neighbours.", "With the Fermi level at the valence-band top, the formation energy is 1.44 eV at a charge of 0. By these runs that charge is never stable.", "With the Fermi level less than 0.85 eV below the conduction-band bottom its energy is below zero, so it would form until it had pushed the Fermi level back."]}, "run_times": {"this_property": ["Our DFT code, r²SCAN single point (18 atoms, 24 k-points): 8 s on 4 vCPUs (AMD EPYC).", "Our DFT code, HSE06 single point (18 atoms, 24 k-points): 2.7 min on 16 vCPUs (Intel Xeon).", "Our DFT code, r²SCAN single point with band energies (18 atoms, 81 k-points, bands at 4 k-points): 87 s on 4 vCPUs (Intel Xeon).", "Our DFT code, r²SCAN DFPT Γ-point phonons, permittivity and Born charges with their ground state (18 atoms, 40 k-points, further k-points of its own for the field's response): 88 s on 16 vCPUs (AMD EPYC).", "pydefect, finite-size charge corrections, 23 runs: 2 to 4 s each on 4 vCPUs, summing to 65 s.", "Its runs, timed or not, include those on the perfect crystal, and any on an element, but not those behind its hull of competing phases."]}}